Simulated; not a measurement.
{"formula": "Tl2NpBr6", "space_group": "P-31m", "property": "effective masses", "method": {"name": "r²SCAN+rVV10 without spin–orbit coupling or phonons, as the bare bands' conductivity masses, averaged over each edge's carriers at 300 K", "program": "The DFT code and BoltzTraP2 26.3.1", "known_error": "We have no test on magnets or on bands as narrow as its electrons', whose masses depend strongly on the functional, and whose real carriers often hop as small polarons."}, "notes": ["A carrier's mass is the harmonic mean over directions.", "The distance to the next band is the least at one k-point, among the states within 0.1 eV of the edge.", "A density-of-states mass is that of one band with both spins which would hold as many carriers.", "The moments are held in their order, which a real crystal may have lost at 300 K. Another order, even of nearly the same energy, can halve or double a heavy mass.", "In reality an actinide's 5f bands are much changed by spin–orbit coupling and by correlation, which are left out, so the figures for any edge that is made of them are only a rough guide.", "The remaining notes are on the crystal's structure and ground state.", "A partly filled 5f shell has several states in r²SCAN, and a calculation can end in one that is up to 0.1 eV per atom above the lowest, with another gap and another ranking of the magnetic orders.", "The ground state's moments on neptunium are the spins alone, without the orbital moments that spin–orbit coupling brings. The real moments on neptunium, and their order, may be quite different, or they may vanish.", "r²SCAN puts the filled 5f levels of neptunium too high and the empty ones too low, so the real gap may be much wider than r²SCAN's, as it was by 1.5 to 2 eV in our tests of three dioxides. The ground state leaves out spin–orbit coupling, which may narrow its gap.", "r²SCAN+rVV10 can choose the wrong magnetic order, or give one to a crystal that really has none."], "caution": "Some of these results are doubtful; see the notes after them.", "values": {"electron_mass_mₑ": 26, "electron_masses_by_direction_mₑ": {"in the ab plane": 25, "along c": 29}, "electron_density_of_states_mass_mₑ": 15, "effective_density_of_conduction_states_at_300_K_per_cm3": 1.5e+21, "conduction_bottom_at": "A", "distance_to_the_next_conduction_band_of_its_spin_eV": 0.0, "distance_to_the_conduction_bottom_of_the_other_spin_eV": 0.58, "hole_mass_mₑ": 0.88, "hole_masses_by_direction_mₑ": {"in the ab plane": 0.68, "along c": 2.2}, "hole_density_of_states_mass_mₑ": 0.59, "effective_density_of_valence_states_at_300_K_per_cm3": 1.1e+19, "valence_top_at": "A", "distance_to_the_next_valence_band_of_its_spin_eV": 0.37, "distance_to_the_valence_top_of_the_other_spin_eV": 0.45}, "structure": {"cell": {"a": 7.977, "c": 6.314}, "sites": [["Tl", "2c", "1/3", "2/3", 0], ["Np", "1a", 0, 0, 0], ["Br", "6k", 0.2849, 0, 0.2511]], "relaxed_in": "r²SCAN+rVV10", "starting_structure": "a calculated one, made by putting other elements into a structure from the Materials Project or the Crystallography Open Database and relaxing it with the learned potential PET-OMat"}, "ground_state": {"method": "r²SCAN+rVV10", "program": "dft", "energy_above_hull_meV_per_atom": 53, "magnetic_order": "ferromagnetic", "kind_of_order_is_decided_in_this_method": false}, "notes_on_the_results": {"notes": ["The gap of these bands, 1.18 eV, is well under HSE06's, 2.17, so their edges may be other states than the real ones, or have other shapes.", "The remaining notes are on the crystal's structure and ground state.", "The crystal lies 53 meV per atom above another structure of this formula, one from Alexandria in space group P2_1/c.", "The magnetic order is undecided, since the states that were compared may fill their orbitals differently."]}, "run_times": {"this_property": ["r²SCAN+rVV10 single point with band energies, 5 runs (9 atoms, 150 k-points, spin-polarised): from 31 s (bands at 139 k-points) to 74 s (bands at 320 k-points) on 16 vCPUs, summing to 4.4 min.", "BoltzTraP2, band interpolation and Boltzmann transport (9 atoms, 8 bands, 196 irreducible k-points): 11 s on 4 vCPUs (Intel Xeon).", "Together these used 71 vCPU-minutes."]}}